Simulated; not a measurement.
{"formula": "P2O5", "space_group": "Pnma", "property": "doping limits", "method": {"name": "r²SCAN+rVV10 supercells of the charged native defects, at one k-point, corrected for their size, and set against HSE06's band edges", "program": "VASP 6.6.1, with our DFT code for the band edges and the permittivity, and pydefect 0.10.1 for the correction", "known_error": "Where two crystals' limits differed by 0.75 eV or more, the one with the lower value had reached the higher measured carrier density in 26 of 26 p-type pairs, mostly against three oxides, and 36 of 47 n-type ones, and in wide gaps the limits can be too hopeful by 0.7 eV or more."}, "notes": ["A limit is the Fermi level at which the first of these native defects costs nothing, and says nothing of whether a dopant dissolves or is shallow.", "The remaining notes are on the crystal's structure and ground state.", "The gap in r²SCAN+rVV10 is typically 20 to 30% too narrow, by our tests."], "caution": "Some of these results are doubtful; see the notes after them.", "values": {"host_band_gap_eV": 7.43, "p_type_limit_above_valence_band_eV": 0.97, "n_type_limit_below_conduction_band_eV": null, "growth_for_these_limits": "the best for each doping", "are_only_lower_bounds": true}, "structure": {"cell": {"a": 9.1, "b": 4.899, "c": 7.108}, "sites": [["P", "4c", 0.0943, 0.25, 0.1581], ["P", "4c", 0.2619, 0.25, 0.7972], ["O", "4c", 0.1425, 0.25, 0.6635], ["O", "4c", 0.2257, 0.25, 0.0146], ["O", "4c", 0.4443, 0.25, 0.4133], ["O", "8d", 0.1299, 0.0017, 0.2905]], "relaxed_in": "r²SCAN+rVV10", "starting_structure": "a measured one from the Crystallography Open Database"}, "ground_state": {"method": "r²SCAN+rVV10", "program": "our DFT code", "energy_above_hull_meV_per_atom": 0, "magnetic_order": "none"}, "notes_on_the_results": {"notes": ["The limits are from vacancies of P and O; interstitial P and O; the antisites O on P and P on O. Of the sites of O, only three were calculated. Net charges are in brackets, with any spin. With its electrons paired, each is taken at its usual charges, or, if it has none, at growing charges of both signs, up to one that is too great for it, and beyond 4 only as far as its ions' full charges lead. Unpaired electrons are tried where one of those states has a level for them. A listed state needn't be the defect's stable one anywhere in the gap, and at a high charge may include carriers that the host traps beside it. The supercell has 112 atoms, and its images lie 11.5 Å apart. There, at one mean-value k-point, away from Γ, VASP relaxed 90 defect structures with PBEsol, and then, with r²SCAN+rVV10, each defect's best at each charge that it held. A relaxation stops, often at its first step in the second functional, once it is predicted to gain under 4 meV more in the first or 8 meV in the second, and that gain is counted. One that runs out of steps may have up to 50 meV left. The size correction (after Kumagai and Oba) uses a static permittivity of 4.0 to 7.3 by axis.", "Aligned by the mean electrostatic potential, HSE06's valence-band top lies 0.85 eV below r²SCAN+rVV10's, and its conduction-band bottom 0.47 eV above r²SCAN+rVV10's, whose gap is 6.11 eV with the supercell's settings. The chemical potentials are bounded by the crystal's competing phases, calculated in our DFT code with r²SCAN+rVV10 at 0 K, and by O₂ at 1000 K and 1 bar, with free energies from CODATA and the NIST-JANAF tables. Any lower form of its own formula is ignored.", "p-type limit: 0.97 eV, counted from the valence-band top into the gap. With the Fermi level there, the O vacancy (2+) costs nothing. This is in the growth that favours p-type doping most, with chemical potentials, counted from the elements at 0 K, of −4.82 eV for P and −1.10 eV for O, in equilibrium with O₂ gas at 1000 K and 1 bar.", "In that growth, with the Fermi level at the valence-band top, the formation energies, in the order in which the donors would pin it, are −1.94 eV for the O vacancy (2+), −0.20 eV for interstitial P (5+), 1.13 eV for interstitial P (4+, spin 1/2), 2.59 eV for P on O (4+, spin 1/2), 2.30 eV for P on O (3+), 1.97 eV for the O vacancy (+, spin 1/2), 4.25 eV for P on O (2+, spin 1/2), 8.79 eV for O on P (3+, spin 1), 7.73 eV for O on P (2+, spin 1/2), 5.80 eV for P on O (+) and 7.97 eV for O on P (+, spin 1). Where a defect costs more at a greater charge, by these energies it never takes that charge with the Fermi level in the gap. For P on O (5+) there is only a rough estimate from PBEsol, by which it would pin the Fermi level later. Around the O vacancy (2+), one P atom nearby moves 1.0 Å away from the site, and then has 4 O at 1.44 to 1.72 Å, while one other P atom moves 1.0 Å away from the site.", "n-type limit: not settled, since a calculation gave no energy for the P vacancy (5−), which might pin first. The structures that did settle put it at 1.50 eV or more, counted from the conduction-band bottom into the gap. With the Fermi level at that value, interstitial O (2−) costs nothing. This is with chemical potentials, counted from the elements at 0 K, of 0.00 eV for P and −3.03 eV for O, in equilibrium with elemental P.", "In that growth, with the Fermi level at the conduction-band bottom, the formation energies, in the order in which the acceptors would pin it, are −3.00 eV for interstitial O (2−), −0.61 eV for O on P (7−), −0.14 eV for O on P (5−), 0.01 eV for P on O (−), 0.97 eV for O on P (6−, spin 1/2), 1.86 eV for O on P (4−, spin 1/2), 1.01 eV for interstitial O (−, spin 1/2), 4.29 eV for O on P (3−), 5.78 eV for O on P (2−, spin 1/2) and 10.15 eV for O on P (−). Where a defect costs more at a greater charge, by these energies it never takes that charge with the Fermi level in the gap. Interstitial O (2−) has 1 P at 1.45 Å, and one P atom has moved 0.9 Å towards it.", "HSE06 often falls short in a gap this wide. DD-RSH-CAM, a hybrid whose exact exchange follows the crystal's screening in r²SCAN, puts the band edges 10.2 eV apart, by our DFT code and without spin–orbit coupling. In oxides that is often 0.5 eV or more too wide. With its edges in place of HSE06's, the same defects would give a p-type limit of 2.81 eV. That can't be trusted across so large a difference, but the limits from HSE06 are probably too hopeful.", "P on O (7+) and P on O (6+) are left out, since each doesn't hold that charge here, and takes electrons from the valence band or from distant atoms. P on O (3−) and P on O (2−) are left out, since each doesn't hold that charge here, and gives electrons to the conduction band or to distant atoms. Whether a defect holds a charge was tested only in PBEsol or r²SCAN, so a state that is left out might be held with the Fermi level between r²SCAN's band edge and HSE06's. One of the runs for each of O on P (+, spin 1), P on O (5+), P on O (7+), O on P (5−) and O on P (7−) gave no usable energy, so a cheaper form may have been missed. A hole or an electron in a wide orbital that is made of a band's own states is taken to move with that band's edge from r²SCAN to HSE06. The formation energies above include that change, which is 0.85 eV for O on P (3+, spin 1).", "A self-trapped hole in the perfect crystal, which isn't counted here, costs nothing with the Fermi level 1.09 eV above the valence-band top, so by this method it pins the Fermi level there first."]}, "run_times": {"this_property": ["Our DFT code, r²SCAN single point, 2 runs (28 atoms): 11 s (36 k-points) and 23 s (120 k-points) on 4 vCPUs (Intel Xeon 6975P-C).", "Our DFT code, r²SCAN single point with band energies, 3 runs (28 atoms): from 11 s (72 k-points, bands at 4 k-points) to 34 s (36 k-points, bands at 65 k-points) on 4 vCPUs, summing to 62 s.", "Our DFT code, HSE06 single point with band energies (28 atoms, 16 k-points, bands at 2 k-points): 65 s on 16 vCPUs (AMD EPYC).", "Our DFT code, r²SCAN DFPT Γ-point phonons, permittivity and Born charges with their ground state (28 atoms, 36 k-points, further k-points of its own for the field's response): 40 s on 16 vCPUs (AMD EPYC).", "pydefect, finite-size charge corrections, 103 runs: 1 to 4 s each on 4 vCPUs (AMD EPYC), summing to 4.7 min.", "Our DFT code, r²SCAN DFPT permittivity and Born charges with their ground state (28 atoms, 36 k-points, further k-points of its own for the field's response): 15 s on 16 vCPUs (AMD EPYC).", "Our DFT code, RPA@r²SCAN dielectric matrix at one q-point with its ground state (28 atoms, 2 k-points, 1,322 empty bands, 150 eV screening cutoff): 39 s on 16 vCPUs (Intel Xeon).", "Our DFT code, DD-RSH-CAM single point (28 atoms, 16 k-points): 55 s on 16 vCPUs (AMD EPYC).", "Our DFT code, DD-RSH-CAM's screened stand-in single point with band energies (28 atoms, 16 k-points, bands at 2 k-points): 71 s on 16 vCPUs (AMD EPYC).", "Its runs, timed or not, include those on the perfect crystal, and any on an element, but not those behind its hull of competing phases."]}}